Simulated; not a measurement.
{"formula": "Na3CoH6", "space_group": "Pnma", "property": "Bader charges", "method": {"name": "r²SCAN, with Bader's analysis of the density", "program": "our DFT code", "known_error": "In our tests on over 100 crystals, our DFT code's and VASP's mean charges of an element differed by 0.01 e in the median, and by about 0.3 e at most, in perchlorates, where our DFT code's match a calculation with all the electrons."}, "notes": ["A Bader charge is not an oxidation state: in a salt it's usually smaller, and in an alloy it also counts how the atoms share the space.", "Our own script averages the atoms' charges, and gives any maximum of the density on a bond between two like atoms of a non-metal or metalloid to those atoms.", "The remaining notes are on the crystal's structure and ground state.", "The gap in r²SCAN is typically 20 to 30% too narrow, by our tests."], "values": {"mean_charges_e": {"Na": 0.85, "Co": 0.41, "H": -0.49}, "mean_basin_volumes_Å3": {"Na": 9.6, "Co": 11.8, "H": 10.8}}, "structure": {"cell": {"a": 8.99, "b": 5.051, "c": 9.288}, "sites": [["Na", "4c", 0.0446, 0.25, 0.1269], ["Na", "4c", 0.2175, 0.25, 0.7508], ["Na", "4c", 0.3969, 0.25, 0.0335], ["Co", "4c", 0.2214, 0.25, 0.3994], ["H", "4c", 0.1315, 0.25, 0.5384], ["H", "4c", 0.3064, 0.25, 0.2554], ["H", "8d", 0.1132, 0.0402, 0.3404], ["H", "8d", 0.1746, 0.5304, 0.9605]], "relaxed_in": "r²SCAN", "starting_structure": "a calculated one from the Open Quantum Materials Database"}, "ground_state": {"method": "r²SCAN", "program": "our DFT code", "energy_above_hull_meV_per_atom": 0, "magnetic_order": "none"}, "run_times": {"this_property": ["Our DFT code, r²SCAN single point with Bader charges (40 atoms, 90 k-points): 7 s on 16 vCPUs (AMD EPYC)."]}}